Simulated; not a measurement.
{"formula": "Y2Pt3AgAl4", "space_group": "P-4m2", "property": "plasma frequency and Fermi velocity", "method": {"name": "r²SCAN", "program": "The DFT code and BoltzTraP2 26.3.1", "known_error": "In our tests on 28 metals, its plasma frequencies missed the measured ones by 13% in the median and were mostly too high, most of all in the magnets Fe and FeSn, at 1.7 and 2.6 times the measured."}, "notes": ["BoltzTraP2 interpolated the bands from 702 irreducible k-points. The sums over the Fermi surface are at 300 K, without spin–orbit coupling. The plasma frequency is Drude's, unscreened. All electrons are taken to have one mean free path λ, which isn't calculated. Correlations that make electrons heavier are left out."], "structure": {"cell": {"a": 4.223, "c": 10.447}, "sites": [["Y", "2g", 0, 0.5, 0.2574], ["Pt", "1a", 0, 0, 0], ["Pt", "2g", 0, 0.5, 0.6329], ["Ag", "1b", 0.5, 0.5, 0], ["Al", "1c", 0.5, 0.5, 0.5], ["Al", "1d", 0, 0, 0.5], ["Al", "2g", 0, 0.5, 0.8652]], "relaxed_in": "r²SCAN", "starting_structure": "a calculated one from the Alexandria database"}, "values": {"plasma_frequency_eV": 4.7, "rms_fermi_velocity_1e5_m_per_s": 5.23, "resistivity_times_mean_free_path_1e-16_ohm_m2": 12.5, "lowest_plasma_frequency_eV": 3.04, "highest_plasma_frequency_eV": 5.34, "resistivity_times_mean_free_path_along_best_axis_1e-16_ohm_m2": 9.77, "resistivity_times_mean_free_path_along_worst_axis_1e-16_ohm_m2": 28.2}, "ground_state": {"method": "r²SCAN", "program": "dft", "energy_above_hull_meV_per_atom": 45, "magnetic_order": "none"}, "notes_on_the_results": {"notes": ["The plasma frequency is 5.34 eV in the ab plane and 3.04 along c, with a root mean square of 4.70. On their own k-mesh, these sums have 0.58 states per eV and atom at the Fermi level.", "The resistivity times λ is 9.77 × 10⁻¹⁶ Ω m² in the ab plane and 28.2 along c, with a harmonic mean of 12.5."]}, "run_times": {"this_property": ["r²SCAN single point with band energies (10 atoms, 256 k-points, bands at 50 k-points): 18 s on 4 vCPUs (AMD EPYC).", "r²SCAN single point with band energies, 6 runs (10 atoms, 256 k-points): from 12 s (bands at 126 k-points) to 25 s (bands at 702 k-points) on 16 vCPUs (AMD EPYC), summing to 1.7 min.", "BoltzTraP2, band interpolation and Boltzmann transport, 4 runs (10 atoms, 10 bands): from 4 s (50 irreducible k-points) to 8 s (702 irreducible k-points) on 4 vCPUs (AMD EPYC), summing to 23 s.", "Together these used 30 vCPU-minutes."]}}